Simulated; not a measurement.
{"formula": "NiPtCuSn", "space_group": "Pmmm", "property": "electric field gradients and quadrupole couplings", "method": {"name": "r²SCAN", "program": "our DFT code", "known_error": "These runs use's own PAW data, which differ from the ground state's."}, "notes": ["The gradients are for atoms at rest. Vzz is the tensor's principal value of largest size. A coupling is the size of eQVzz/h, for the isotope's tabulated quadrupole moment Q (Stone, IAEA, INDC(NDS)-0833, 2021).", "Spin–orbit coupling is left out, which can move the gradients at and beside Pt and Sn. In our tests it moved some heavy elements' by next to nothing, and Bi's in Bi₂Se₃ by over half.", "We haven't compared a gradient at Pt with measurement, so the known error doesn't cover it."], "caution": "Some of these results are doubtful; see the notes after them.", "values": {"sites": {"Ni": {"Vzz_1e21_V_per_m2": -4.24, "asymmetry": 0.16, "isotope": "61Ni", "quadrupole_coupling_size_MHz": 16.6, "highest_NQR_line_MHz": 8.33}, "Pt": {"Vzz_1e21_V_per_m2": -14.5, "asymmetry": 0.62, "Vzz_axis": "along a"}, "Cu": {"Vzz_1e21_V_per_m2": -5.01, "asymmetry": 0.38, "isotope": "63Cu", "quadrupole_coupling_size_MHz": 26.7, "highest_NQR_line_MHz": 13.7}, "Sn": {"Vzz_1e21_V_per_m2": -4.63, "asymmetry": 0.12}}}, "structure": {"cell": {"a": 3.77, "b": 3.814, "c": 3.974}, "sites": [["Ni", "1a", 0, 0, 0], ["Pt", "1d", 0.5, 0, 0.5], ["Cu", "1g", 0, 0.5, 0.5], ["Sn", "1f", 0.5, 0.5, 0]], "relaxed_in": "r²SCAN", "starting_structure": "a calculated one from the Alexandria database"}, "ground_state": {"method": "r²SCAN", "program": "our DFT code", "energy_above_hull_meV_per_atom": 82, "magnetic_order": "none"}, "notes_on_the_results": {"notes": ["By Löwdin's projections in our DFT code, Pt's d orbitals hold 9.14 electrons, and dxy + dx²−y² − (dxz + dyz)/2 − dz² is −0.08, with z along the axis of Vzz. These counts move charge from anions to cations, so they compare only between sites with like neighbours, and to about 0.03 electron. A positive imbalance makes Vzz more positive, but uneven p orbitals, which aren't counted, often outweigh it.", "The gradient at Pt is what is left of large parts that cancel.", "The gradient at Ni is less sure than the known error says. In our repeats of gradients over 0.3 × 10²¹ V/m² that passed our other checks, our DFT code's and VASP's sizes differed by over a quarter at 17 of 48 sites of Ni, against 4% of the sites of most other elements.", "At Ni, Cu and Sn, a coarser mesh of k-points may change the gradient by up to a quarter, or by 0.04 × 10²¹ V/m² where it is small."]}, "run_times": {"this_property": ["Our DFT code, r²SCAN single point with electric field gradients (4 atoms, 16,800 k-points): 1.7 min on 4 vCPUs (Intel Xeon).", "Our DFT code, r²SCAN single point with electric field gradients on a coarser k-mesh as a check (4 atoms, 6,720 k-points): 44 s on 4 vCPUs (Intel Xeon).", "Our DFT code, r²SCAN single point (4 atoms, 3,718 k-points): 60 s on 4 vCPUs (Intel Xeon).", "Together these used 14 vCPU-minutes."]}}